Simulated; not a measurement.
{"formula": "NH4MnCl3", "space_group": "P2_1/c", "property": "magnetic ground state among collinear orders", "method": {"name": "r²SCAN+U+rVV10 (U = 1.7 eV on Mn)", "program": "dft", "known_error": "On oxides and halides with a U in our tests, it told rightly whether a magnet has a net moment or is an antiferromagnet in 158 of 184, missed measured ordered moments by 0.3 μB on average, and gave an order to 10 of 11 that really have none. Its competing phases and elements may have used any of our builds. Put on one zero, their energies agreed within 0.13 meV per atom in nine of ten, but about one magnetic run in fifty ended in another state."}, "notes": ["The moments are spins alone, and a site's is that within a sphere whose radius is about 0.4 of its atom's shortest bond.", "A label such as Mn1 counts that element's sites, in the structure's order.", "In our tests on five chlorides and bromides, the gap in r²SCAN with a U was up to 1.5 eV too narrow."], "caution": "Some of these results are doubtful; see the notes after them.", "values": {"magnetic_order": "ferrimagnetic", "kind_of_order_is_decided_in_this_method": true, "net_moment_μB_per_formula_unit": 0.0, "site_moments_μB": {"Mn1": 4.46, "Mn2": -4.46}, "list_of_orders": [{"order": "spins opposed in all of the Mn1–Mn2 pairs at 3.13 Å, all of the Mn1–Mn1 pairs at 7.01 Å and half of the Mn1–Mn2 pairs at 7.01 Å", "energy_meV_per_magnetic_atom": -26}, {"order": "the ground state's order (spins opposed in all of the Mn1–Mn2 pairs at 3.13 Å, none of the Mn1–Mn1 pairs at 7.01 Å and all of the Mn1–Mn2 pairs at 7.01 Å)", "energy_meV_per_magnetic_atom": -26}, {"order": "spins opposed in all of the Mn1–Mn2 pairs at 3.13 Å, none of the Mn1–Mn1 pairs at 7.01 Å and half of the Mn1–Mn2 pairs at 7.01 Å", "energy_meV_per_magnetic_atom": -26}, {"order": "parallel spins", "energy_meV_per_magnetic_atom": 0}]}, "structure": {"cell": {"a": 7.011, "b": 6.209, "c": 14.034, "beta": 119.97}, "sites": [["N", "4e", 0.3331, 0.1934, 0.333], ["H", "4e", 0.1907, 0.2455, 0.2649], ["H", "4e", 0.3403, 0.2475, 0.4041], ["H", "4e", 0.3317, 0.4717, 0.8336], ["H", "4e", 0.4695, 0.2434, 0.3294], ["Mn", "2a", 0, 0, 0], ["Mn", "2c", 0, 0, 0.5], ["Cl", "4e", 0.1292, 0.7479, 0.9012], ["Cl", "4e", 0.1976, 0.749, 0.6633], ["Cl", "4e", 0.3268, 0.2519, 0.5644]], "relaxed_in": "r²SCAN+U+rVV10 (U = 1.7 eV on Mn)", "starting_structure": "a calculated one from the Alexandria database"}, "ground_state": {"method": "r²SCAN+U+rVV10", "program": "dft", "energy_above_hull_meV_per_atom": 0}, "notes_on_the_results": {"notes": ["By their coarse meshes of k-points, the list's energies can be several meV off.", "Its opposed Mn moments are equal, as in an antiferromagnet, and it counts as ferrimagnetic only because no symmetry relates their sites. Spins are opposed in all of the Mn1–Mn2 pairs at 3.10 Å.", "This is the lowest state found from 19 collinear starts. The list's distances and energies, per Mn, are from rougher runs with fewer k-points, on the structure relaxed from parallel spins. With the two compared states relaxed and with the full k-points, this state lies 27 meV per Mn below parallel spins. The list leaves out further states, from −25 up."]}}